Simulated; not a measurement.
{"material": "A free film of polar orthorhombic (Pca2₁) ZrO2 with (111) faces, 3 layers of cations thick, at its crystal's own lattice, bare", "series": ["A free film of polar orthorhombic (Pca2₁) ZrO2 with (111) faces, at its crystal's own lattice, bare. What changes is the thickness.", "A free film of a compound in the phase polar orthorhombic (Pca2₁) with (111) faces, 3 layers of cations thick, at its crystal's own lattice, bare. What changes is the compound.", "A free film of ZrO2 with faces that come from the fluorite cube's {111}, 3 layers of cations thick, at its crystal's own lattice, bare. What changes is the phase and its face.", "A free film of polar orthorhombic (Pca2₁) ZrO2 with (111) faces, 3 layers of cations thick, bare. What changes is the strain.", "A free film of polar orthorhombic (Pca2₁) ZrO2 with (111) faces, 3 layers of cations thick, at its crystal's own lattice. What changes is what cancels the polarisation's bound charge.", "A free film of polar orthorhombic (Pca2₁) ZrO2 with (111) faces, 3 layers of cations thick, at its crystal's own lattice, with both faces ended alike. What changes is the ending."], "method": "Plane-wave PAW DFT in VASP 6.6.1, with static nuclei and a 600 eV cutoff, on a neutral periodic film of Zr12O24 with 14 Å of vacuum and a dipole correction. It was cut from the crystal's r²SCAN+rVV10 structure (indexed on a cell of 5.273, 5.062 and 5.085 Å at 90.0°, 90.0° and 90.0°), with a face of 7.175 × 7.310 Å at 60.8°. Energies are on a 1×2 k-mesh that is shifted off Γ. Levels are on a 2×2 one with Γ, which can miss a band's edge, and so are HSE06's energies, as differences from r²SCAN+rVV10's. One-shot HSE06 is HSE06's energy and levels on r²SCAN+rVV10's orbitals, without self-consistency. There is no vibrational energy, substrate or electrode. The learned potential PET-MAD, with an electrostatic term of ours, relaxed 534 arrangements of a face on 1 cut between the layers of cations, with the inside held, and then 19 whole films. It also relaxed 1 start made from the forms that like films take at another thickness or strain, in a smaller cell or in a like compound. With steps from PET-MAD, r²SCAN+rVV10 relaxed 3 structures, and this is the lowest that keeps the phase. The others ended +0.02 and +0.20 eV from it. No larger cell was searched, and no other phase unless this film or a like one fell into it. Every atom was free, with no symmetry. The other functionals' values are single points on that structure and on its crystal's. By our own marks, a film keeps its phase if at most a twentieth of its middle layers' bonds break, as few are new, and as vectors they lie within 0.35 Å of the crystal's on average. A bond that moves by over 1.2 Å counts as broken.", "known_errors": ["r²SCAN+rVV10's bare surface energies, as means over Wulff shapes, against 17 measured on oxides, nearly all by calorimetry on powders: 28% off on average (our mark is 25%), and 7 are too large in size; the changes between them are 79% off (mark 50%), and 37 of 49 go the right way. This missed our marks. The measurements disagree too: monoclinic ZrO2 has 3.45 J/m² by its heat of solution (Radha et al., 2009), and 1.93 by that of adsorbing water (Drazin and Castro, 2015).", "r²SCAN+rVV10's shifts of the outer atoms, against 18 from diffraction on TiO2, Al2O3, MgO and ZnO: 64% off on average (our mark is 40%), and 12 are too large in size; 16 of 18 have the right sign. This missed our marks.", "The crystals' ionisation energies in HSE06, one-shot or self-consistent, against 9 from photoemission on oxides and GaN: 7% off on average (our mark is 10%), and 3 are too large in size; the changes between them are 71% off (mark 50%), and 24 of 27 go the right way. This missed our marks.", "A search with twice the effort, from another seed, found a lower form, by over 0.02 J/m², in 0 of 40 bare films that keep their phase. The largest gain was 0.00 J/m², or 0% of their mean surface energy.", "The records give the forms so found, but a film with no such start may have missed as much.", "In PBEsol, Quantum ESPRESSO's energies for each area differ from VASP's by 1.1% on average, in 82 of our bare films.", "On average over the 319 of our bare ZrO2 films that had both, one-shot HSE06 differs from self-consistent HSE06 by 0.2% in the energy for each area, +0.05 eV (+0.6%) in the ionisation energy and +0.12 eV (+2.4%) in the gap."], "doubts": ["Some of these results are doubtful; see the notes after them."], "thickness_at_the_crystal's_density_nm": 0.89, "r²SCAN+rVV10_phase": "Of the 53 bonds that its middle has as cut, it has broken 0, and it has made 0 new. As vectors they lie 0.17 Å from the crystal's. The coordination there is 6.7. So it keeps its phase.", "energies": {"about": "The film's energy over that of its crystal, for the area of its two faces, so it's their mean.", "excess_energy_J_per_m2": {"r²SCAN+rVV10": 1.521, "r²SCAN": 1.292, "PBEsol": 1.232, "LDA": 1.461, "one-shot HSE06": 1.193, "HSE06": 1.191, "spread_as_percent_of_the_main_value": 22}, "the_compound's_usual_phase": "monoclinic (P2₁/c)", "the_film's_energy_over_that_phase's_crystal_meV_per_cation": {"r²SCAN+rVV10": 758.9, "r²SCAN": 665.1, "PBEsol": 638.9, "LDA": 735.6, "one-shot HSE06": 630.1, "HSE06": 629.7}, "its_own_crystal's_part_of_that_meV_per_cation": {"r²SCAN+rVV10": 34.8, "r²SCAN": 50.0, "PBEsol": 52.3, "LDA": 40.1, "one-shot HSE06": 62.4, "HSE06": 62.7}}, "r²SCAN+rVV10_stress": {"about": "The film's stress beyond its crystal's, as the mean of its two faces. It's positive where a face would shrink, and x is along the cell's first axis.", "excess_stress_N_per_m": {"xx": 3.1, "yy": 2.44, "xy": 0.27}}, "r²SCAN+rVV10_polarisation": {"the_crystal's_bound_charge_by_formal_charges": "0.91 e on each face of the cell (32 μC/cm²), positive on the bottom", "cations'_mean_shift_against_the_anions_along_x_y_and_the_normal_A": {"in_the_crystal": [0.205, -0.115, -0.169], "in_the_film's_middle": [0.209, -0.09, -0.052]}, "about_that_shift": "The film's is the crystal's, plus the mean change in each middle cation's offset from the centre of the 8 anions that are its nearest in the unstrained crystal. ", "that_shift_in_the_middle_along_the_crystal's_as_percent_of_it": 74}, "levels_eV": {"the_top's_vacuum_over_the_bottom's": {"r²SCAN+rVV10": 0.77, "r²SCAN": 0.78, "PBEsol": 0.71, "LDA": 0.71, "HSE06": 0.85}, "about_the_edges": "Against the vacuum beside each face. The film's own edges are its last filled and first empty levels, wherever in the film they lie. The crystal's edges are those of the bulk, placed by the mean potential at the middle layers' cations, so they leave out surface states and confinement.", "the_film's_own_edges": {"r²SCAN+rVV10": {"top": {"ionisation_energy": 7.18, "electron_affinity": 3.47}, "bottom": {"ionisation_energy": 6.41, "electron_affinity": 2.7}, "gap": 3.71}, "one-shot HSE06": {"top": {"ionisation_energy": 7.92, "electron_affinity": 3.01}, "bottom": {"ionisation_energy": 7.15, "electron_affinity": 2.24}, "gap": 4.9}, "HSE06": {"top": {"ionisation_energy": 7.88, "electron_affinity": 3.13}, "bottom": {"ionisation_energy": 7.03, "electron_affinity": 2.29}, "gap": 4.75}}, "the_crystal's_edges": {"r²SCAN+rVV10": {"top": {"ionisation_energy": 7.7, "electron_affinity": 3.31}, "bottom": {"ionisation_energy": 6.92, "electron_affinity": 2.54}, "gap": 4.39}, "one-shot HSE06": {"top": {"ionisation_energy": 8.44, "electron_affinity": 2.84}, "bottom": {"ionisation_energy": 7.67, "electron_affinity": 2.06}, "gap": 5.6}, "HSE06": {"top": {"ionisation_energy": 8.45, "electron_affinity": 2.95}, "bottom": {"ionisation_energy": 7.6, "electron_affinity": 2.1}, "gap": 5.5}}}, "r²SCAN+rVV10_structure": {"about": "Coordinations are Hoppe's effective ones, with their weighted bond lengths. An anion's charge is Bader's, with its hydrogens'. A face's anions are those down to 1.2 Å under its outer layer of cations.", "space_group_within_0.05_A": "P1", "its_cut_leaves_two_like_faces": false, "the_crystal": {"coordination": 6.8, "bond_A": 2.148, "bader_charge_e": 2.68, "anions": ["4 O on 3 cations at 2.12 Å, -1.33 e", "4 O on 4 cations at 2.19 Å, -1.35 e"]}, "layers_of_cations_from_the_top": {"coordination": [5.7, 6.7, 5.5], "bond_A": [2.123, 2.139, 2.113], "bader_charge_e": [2.65, 2.68, 2.64]}, "spacings_between_them_A": [2.967, 2.933], "their_changes_from_the_crystal's_percent": [0.0, -1.1], "each_face's_anions_and_any_foreign_ones_inside": {"top": ["2 O on 2 cations at 2.00 Å, -1.25 e", "4 O on 3 cations at 2.16 Å, -1.34 e", "2 O on 4 cations at 2.21 Å, -1.34 e"], "bottom": ["2 O on 2 cations at 2.03 Å, -1.29 e", "4 O on 3 cations at 2.15 Å, -1.34 e", "2 O on 4 cations at 2.19 Å, -1.35 e"]}, "cell_A": [[7.175, 0.0, 0.0], [3.572, 6.378, 0.0], [0.0, 0.0, 22.0]], "fractional_positions": {"O": "0.5806 0.6400 0.6808; 0.0667 0.3193 0.6702; 0.6287 0.2279 0.6626; 0.1160 0.6989 0.6626; 0.4624 0.0135 0.6302; 0.9899 0.0433 0.6035; 0.4373 0.5474 0.5847; 0.8487 0.6322 0.5845; 0.2538 0.3212 0.5477; 0.7273 0.0031 0.5351; 0.3112 0.9018 0.5294; 0.7900 0.3632 0.5264; 0.1248 0.7054 0.4870; 0.6539 0.7187 0.4656; 0.1106 0.2270 0.4543; 0.4984 0.3111 0.4490; 0.8960 0.0304 0.4165; 0.3975 0.6712 0.3954; 0.9715 0.5756 0.3950; 0.4514 0.0329 0.3948; 0.7727 0.3941 0.3427; 0.3086 0.3655 0.3244; 0.7690 0.9055 0.3232; 0.1504 0.9889 0.3192", "Zr": "0.3023 0.3604 0.6374; 0.7850 0.3966 0.6317; 0.3199 0.8234 0.6315; 0.7949 0.9110 0.6278; 0.9844 0.0475 0.5063; 0.9745 0.5284 0.4993; 0.4656 0.5753 0.4924; 0.4533 0.0675 0.4910; 0.6568 0.7169 0.3695; 0.0910 0.7833 0.3657; 0.6084 0.2168 0.3608; 0.1246 0.2447 0.3598"}}, "notes_on_the_results": {"doubts": ["By formal charges, the crystal's polarisation and any moved ions leave over 11 μC/cm² on each face. So its energy and stress include those of the field and the changed polarisation throughout it, and aren't its faces' own."]}, "run_times": ["a crystal's r²SCAN+rVV10 relaxation in VASP, with steps from PET-MAD, 10 runs (12 to 24 atoms): 274 to 1,537 s each on 16 vCPUs (AMD EPYC, Intel Xeon).", "a search of the faces with the learned potential PET-MAD, 2 runs (36 atoms): 276 to 459 s each on 16 vCPUs (AMD EPYC, Intel Xeon).", "a film's r²SCAN+rVV10 relaxation in VASP, with steps from PET-MAD, 3 runs (36 atoms): 574 to 743 s each on 16 vCPUs (AMD EPYC).", "relaxations with the learned potential PET-MAD (36 atoms): 41 s on 8 vCPUs (AMD EPYC).", "a film's single points in VASP, in r²SCAN+rVV10, r²SCAN, PBEsol and the LDA, with Bader's charges by critic2 (36 atoms): 937 s on 16 vCPUs (AMD EPYC).", "a film's one-shot HSE06 single point in VASP, after one in r²SCAN+rVV10 (36 atoms): 523 s on 16 vCPUs (Intel Xeon).", "a film's HSE06 single point in VASP, after one in r²SCAN+rVV10 (36 atoms): 2,618 s on 32 vCPUs (AMD EPYC).", "a crystal's single points in VASP, in r²SCAN+rVV10, r²SCAN, PBEsol and the LDA, with Bader's charges by critic2 (12 atoms): 209 s on 8 vCPUs (Intel Xeon).", "a crystal's one-shot HSE06 single point in VASP, after one in r²SCAN+rVV10, 3 runs (12 atoms): 171 to 297 s each on 8 vCPUs (AMD EPYC).", "a crystal's HSE06 single point in VASP, after one in r²SCAN+rVV10, 3 runs (12 atoms): 880 to 1,197 s each on 32 vCPUs (AMD EPYC, Intel Xeon).", "a crystal's single points in VASP, in r²SCAN+rVV10, r²SCAN, PBEsol and the LDA, with Bader's charges by critic2, 2 runs (12 atoms): 179 to 240 s each on 16 vCPUs (AMD EPYC).", "a crystal's r²SCAN+rVV10 relaxation in VASP, with steps from PET-MAD, 2 runs (12 atoms): 330 to 446 s each on 8 vCPUs (Intel Xeon)."]}